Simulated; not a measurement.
{"formula": "Hf5N2", "space_group": "C2/c", "property": "surface energy and work function", "of": {"face": "(1 0 0)", "termination": "Hf, with N at 0.72 Å beneath it as cut"}, "method": {"name": "r²SCAN on a slab", "program": "dft", "known_error": "In our r²SCAN tests, work functions were 0.2 eV too low on average and up to 0.7 (37 faces of 16 crystals), and five elements' mean surface energies within 21% of measurement; compounds' are untested."}, "notes": ["The surface stress is rough: in our test on one face of a metal, it went from 0.8 to 1.9 N/m with the mesh and the thickness.", "The cut breaks 41.7 Hf–Hf (3.09 to 3.21 Å) and 11.9 Hf–N (2.24 Å) bonds per nm², for the two new faces together.", "The slab is bare and stoichiometric. A learned potential (PET-OMat) chose its cut and starting positions, from which r²SCAN relaxed it. A reconstruction may have been missed, and no other thickness was tried.", "The values leave out spin–orbit coupling."], "values": {"surface_energy_J_per_m2": 2.32, "work_function_eV": 3.11, "tensile_surface_stress_averaged_over_directions_N_per_m": 1.8, "outer_atoms_move_out_from_slab_middle_A": {"Hf": -0.24}}, "structure": {"cell": {"a": 14.201, "b": 5.502, "c": 6.095, "beta": 104.47}, "sites": [["Hf", "4e", 0, 0.0885, 0.25], ["Hf", "8f", 0.1024, 0.4258, 0.9634], ["Hf", "8f", 0.2027, 0.0749, 0.6394], ["N", "8f", 0.1507, 0.2478, 0.3018]], "relaxed_in": "r²SCAN", "starting_structure": "a calculated one from the Alexandria database", "slab": {"atoms": 28, "thickness_A": 13.8, "surface_cell": {"a": 5.5, "b": 6.1, "gamma": 90.0}}}, "ground_state": {"method": "r²SCAN", "program": "dft", "energy_above_hull_meV_per_atom": 24, "magnetic_order": "none"}, "notes_on_the_results": {"notes": ["Another cut of this face gives 2.22 J/m²."]}, "run_times": {"this_property": ["The learned potential PET-OMat, first guess at the structure, which DFT may not use (14 atoms): 11 s on 4 vCPUs (AMD EPYC).", "The learned potential PET-OMat, screening and relaxations of candidate slabs, 4 runs (at most 112 atoms): from 52 s (1 face) to 4.8 min (20 faces) on 16 vCPUs (AMD EPYC), summing to 7.8 min.", "r²SCAN relaxation in a fixed cell (28 atoms, 42 k-points, cell with vacuum, 5 steps): 91 s on 4 vCPUs (AMD EPYC 9R45).", "r²SCAN single point, 2 runs: 1.7 min (28 atoms, 90 k-points, cell with vacuum) and 2.5 min (14 atoms, 900 k-points) on 4 vCPUs (Intel Xeon).", "r²SCAN single point (28 atoms, 450 k-points): 2.4 min on 16 vCPUs (Intel Xeon).", "r²SCAN relaxation in a fixed cell, 4 runs (cell with vacuum): from 2.8 min (56 atoms, 24 k-points, 5 steps) to 12 min (98 atoms, 14 k-points, 7 steps) on 16 vCPUs (Intel Xeon), summing to 31 min.", "r²SCAN single point, 6 runs: from 75 s (14 atoms, 1,200 k-points) to 10 min (98 atoms, 24 k-points, cell with vacuum) on 16 vCPUs (Intel Xeon), summing to 35 min.", "Together these used 21 vCPU-hours.", "These runs were for 5 cuts of its faces together."]}}